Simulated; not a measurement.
{"formula": "Y3MgAl", "space_group": "Cmcm", "property": "electric field gradients and quadrupole couplings", "method": {"name": "r²SCAN", "program": "dft", "known_error": "In our tests on 74 crystals, none a known magnet or with a U, 83 quadrupole couplings lay typically 10% from the measured ones, but small ones can be far off, and in four salts with nearly degenerate d orbitals Fe's Mössbauer splittings were mostly 1.6 to 3 times too large."}, "notes": ["The gradients are for atoms at rest. Vzz is the tensor's principal value of largest size. A coupling is the size of eQVzz/h, for the isotope's tabulated quadrupole moment Q (Stone, IAEA, INDC(NDS)-0833, 2021). A site's number counts its element's sites in the structure's order.", "The gradients are those of the magnetic state, whose order, uneven filling of the orbitals or slight distortion can give a site a gradient or an asymmetry that the structure's symmetry forbids. Where it makes a site's atoms differ, the largest is given. An NQR line leaves out the hyperfine field of that order, which would split it.", "The remaining notes are on the crystal's structure and ground state.", "r²SCAN can give a metal moments that are too large, or that the real one lacks, and can choose the wrong order."], "caution": "Some of these results are doubtful; see the notes after them.", "structure": {"cell": {"a": 5.183, "b": 19.954, "c": 5.215}, "sites": [["Y", "4c", 0, 0.0628, 0.25], ["Y", "4c", 0, 0.25, 0.25], ["Y", "4c", 0, 0.4372, 0.25], ["Mg", "4c", 0, 0.8429, 0.25], ["Al", "4c", 0, 0.6591, 0.25]], "relaxed_in": "r²SCAN", "starting_structure": "a calculated one from the Alexandria database"}, "values": {"sites": {"Y1": {"Vzz_1e21_V_per_m2": -1.18, "asymmetry": 0.88}, "Y2": {"Vzz_1e21_V_per_m2": 0.89, "asymmetry": 0.15}, "Y3": {"Vzz_1e21_V_per_m2": 1.8, "asymmetry": 0.18}, "Mg": {"Vzz_1e21_V_per_m2": -0.09, "asymmetry": 0.62, "isotope": "25Mg", "quadrupole_coupling_size_MHz": 0.447, "highest_NQR_line_MHz": 0.126}, "Al": {"Vzz_1e21_V_per_m2": -0.08, "asymmetry": 0.32, "Vzz_axis": "at 45° to its shortest bond (to Y)", "isotope": "27Al", "quadrupole_coupling_size_MHz": 0.277, "highest_NQR_line_MHz": 0.082}}}, "ground_state": {"method": "r²SCAN", "program": "dft", "energy_above_hull_meV_per_atom": 13, "magnetic_order": "antiferromagnetic"}, "notes_on_the_results": {"notes": ["By Löwdin's projections, Al's p orbital along the axis of Vzz holds 0.93 electrons, and the two across it 0.95 each on average. These counts move charge from anions to cations, so they compare only between sites with like neighbours, and to about 0.03 electron. In our tests an imbalance of under 0.2 electron followed the gradient poorly.", "At Y1, Y2, Y3 and Mg, a coarser mesh of k-points may change the gradient by up to a quarter, or by 0.04 × 10²¹ V/m² where it is small.", "Where the asymmetry is near 1, Vzz's sign and axis say little."]}, "run_times": {"this_property": ["r²SCAN single point with electric field gradients, 2 runs (20 atoms, spin-polarised): 61 s (168 k-points) and 2.1 min (350 k-points) on 16 vCPUs (AMD EPYC).", "r²SCAN single point (20 atoms, 168 k-points, spin-polarised): 1.8 min on 16 vCPUs (AMD EPYC).", "Together these used 78 vCPU-minutes."]}}